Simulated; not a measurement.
{"defect": "Si in place of N", "passivant": "H", "place": "3.9 Å into the GaN from interface 1, the Ga face, (0001), of GaN under Si₃N₄", "stack": "Si₃N₄ on the polar faces of GaN", "series": ["H beside an impurity on one N site of GaN (at N104) in a stack of Si₃N₄ on the polar faces of GaN, by the impurity"], "model": "The clean cell has 292 atoms and is 11.5 × 11.5 Å in the plane. It repeats 12 Å of GaN and 11 Å of amorphous Si₃N₄, with no vacuum. In the plane the GaN has r²SCAN's lattice constant (a = 3.184 Å). The film is one small network of about 3.0 g/cm³, which stands in for the glass. 10% of its atoms are H, which its band edges and permittivity leave out. Interface 1 has 13 Ga–N bonds to the film. Interface 2 has seven N–Si bonds to the film, with three threefold N atoms left unbonded to it. Both faces' bonding was chosen by counting electrons, to fill every bond and to offset the crystal's polarisation. In r²SCAN the highest filled level, which lies mostly on N in the film, is 0.4 eV over the channel's valence edge. The cell has one twofold N atom, five fourfold N atoms and one fivefold Si atom. The cell is one of 48 networks that were annealed by switching bonds under a model of springs, with 21 H atoms on chosen sorts of site. The learned potential PET-MAD relaxed the lowest, and r²SCAN chose among eight for a low energy, a clean gap, a small field in the channel and a usual density. The cell was aged until 47 anneals and pushes with PET-MAD proposed nothing that r²SCAN put 0.01 eV lower. r²SCAN then relaxed its atoms and its period. A real interface has many local structures, and this is only one.", "method": "Plane-wave PAW DFT in our DFT code, with waves that fade out about a cutoff of 510 eV and end at 561, the one k-point (¼, ¼, ¼) and 0.01 eV of Gaussian smearing. The meta-GGA r²SCAN and the screened hybrid HSE06 each relaxed all the atoms, at a fixed lattice. The learned potential PET-MAD, which knows no charge, relaxed 52 starts of the bare defect and 88 with the passivant, and proposed their forms. Rough neutral single points, and then the relaxed states' orbitals, suggested which charges could be stable with the Fermi level between about 0.0 and 3.5 eV on HSE06's scale below. No charge past ±4 was tried, nor past ±2 in a cell that differs from the clean one only by an O atom or an added H. r²SCAN relaxed the likeliest forms, and any that were built by rule, with the charge +4, +3, +2, +1, 0 or −1 when bare and +4, +3, +2, +1, 0, −1 or −2 with the passivant. In each charge that the bare defect or the passivated one held, it also relaxed any new form among the lowest two that another learned potential found from those forms and 32 or more distortions. For the bare and the passivated defect that search had two rounds, whose starts and forms are counted together, repeats included. The second had more and other distortions, and handed up to twice as many forms to r²SCAN. In the end, in the model of the images, one Gaussian and its dipole were replaced, unless that gave a lower energy, by three Gaussian charges of either sign, at the defect's centre and 4 Å above and below it, which add up to its own and are fitted to the far atoms' potential. The forms were then ranked again. HSE06 relaxed the lowest of them, and further starts. Each charge's lowest state was then solved again with a free spin and a search for lower electronic states. A charge counts only if it stays at the defect, and its periodic images are removed by this study's own solution of Komsa and Pasquarello's model for layered dielectrics. The single points are only of the charges that HSE06 holds. So small a cell can't show a shallow level. A layer's band edges are calculated apart, in the same functional on a k-mesh, and lined up by the potential at its inner atoms. They are the bulk material's, and lack a thin layer's confinement, though a monolayer's are those of the lone sheet. A crystal's have r²SCAN's shift from spin–orbit coupling, which nothing else has, and a glass's lie in the tails of its bands. No energy has vibrations or temperature.", "known_errors": "Against 10 measured activation energies of H₂'s reaction with dangling bonds and of the H's loss, with zero-point terms, HSE06 was 0.35 eV off on average (16% of their size). That missed our marks, but beat predicting no change between like cases. The others' mean misses were: HISS 0.36 eV (17%), r²SCAN 0.39 eV (18%). At the Si and Ge of a channel, its barriers counted from H₂ in the gas were on average 0.33 eV too low (21%), and its energies to free an H atom 0.48 eV too high (18%). Some of the measured barriers count from H₂ dissolved in the oxide, which could move that first error by 0.1 eV (6%) either way. Those are all in Si, SiGe, SiC or SiO₂, and no other material's, passivant's or step's energy was checked. r²SCAN's anharmonic X–H stretches were on average 2.6% from 12 measured ones, some of them on free surfaces. That failed our check, as it did no better between like cases than predicting no change. Against 10 measured levels of dangling bonds at Si and SiC under SiO₂, HSE06 was 0.58 eV off on average (28% of the gap). That failed our check, as it did no better between like cases than predicting no change. On Si its +1/0 levels were on average 0.31 eV too low (28%), and its 0/−1 levels 0.13 eV too high (12%). On SiC those of a C adatom over a second-layer C, which may not be the measured centre, were 2.01 eV too high (62%). On the hollow site, which was tried afterwards, its +1/0 level was 0.43 eV too low (13%), and its 0/−1 level 0.92 eV too high (28%). Against 46 measured levels of main-group defects in bulk crystals, placed in the middle of such stacks' channels, HSE06 gave a value for 43, and was 0.13 eV off on average (7% of the gap). That missed our marks, but beat predicting no change between like cases. Against 24 measured levels of transition metals placed likewise, HSE06 was 0.18 eV off on average (13% of the gap). That passed our check. Against 9 measured levels in insulators, which are less surely assigned, HSE06 gave a value for 7, and was 0.54 eV off on average (8% of the insulator's calculated gap), mostly too low. That missed our marks, but beat predicting no change between like cases. Against 36 measured valence offsets at insulators, HSE06 was 0.73 eV off on average (36% of their size), mostly too low. That missed our marks, but beat predicting no change between like cases. HSE06's isotropic hyperfine couplings were a median of 22% from 9 measured ones. That missed our marks, but beat predicting no change between like cases. This stack's HSE06 barrier for holes from amorphous Si₃N₄ into GaN, at its (0001) face, is 0.10 eV (23%) over the median of 4 laboratories' measurements, which span 1.6 eV. This stack's HSE06 barrier for holes from GaN into amorphous Si₃N₄, at its (000-1) face, is 0.51 eV (11% of the latter layer's calculated gap) under the median of 2 laboratories' measurements. At the nitride's K centre (a dangling bond on Si with three N behind it), HSE06 had the neutral's spin on that Si, as measured, at 6 of 6 sites, and the measured negative U at 2 of 6 sites (with no value at 1). The mean of its two levels was 1.22 eV too low (27% of the gap). This is no independent check. A 4×4 k-mesh moved r²SCAN's formation energies of seven defects by up to 0.03 eV (about 1%) in a stack on Si that is 12 Å wide, and a Si vacancy's by 0.18 eV (about 5%) in one of 11 Å. The search for forms had one round unless the method says two, and it can miss a lower one, above all in a glass. After one round, a harder search put some charge over 0.1 eV lower in r²SCAN in 18 of 70 random defects, by 0.55 eV on average (19% of those formation energies) and up to 1.3. After two, a third round did so in 8 of 50 others, by 0.47 eV on average (23% of those formation energies) and up to 1.0. A state with fewer than two unpaired electrons had our DFT code's light search for lower electronic states, and its standard one lowered none of 180 such states. In 139 defects, VASP's r²SCAN levels on the same structures differed by 0.02 eV on average (0.8% of the first layer's HSE06 gap). In 73 cases drawn at random, a wider search from another seed found a passivated form over 0.1 eV lower in r²SCAN for 21, by up to 3.44 eV (74% of its binding energy). In 69 cases, VASP's r²SCAN binding energy on the same structures differed by 0.03 eV on average (0.5%).", "notes": ["The lone interstitial: In HSE06's charge +1 it brings the new bonds N5–Ga50 and N65–H293.", "In HSE06 the valence band of amorphous Si₃N₄ reaches into the gap of GaN, to 0.55 eV, so a level or a Fermi level under that lies in that band.", "Bare: In HSE06 these atoms have left their sites in the clean stack, by up to 3.0 Å: in charge +3, +2 and +1, Si293 and Ga120. The energies and levels of such a charge include that rearrangement.", "Bare: In HSE06's charge +1 the stack has rebonded well beyond the defect, and an atom over 5 Å away has moved by over 1 Å. Its energy and levels include that rearrangement.", "With the passivant: In HSE06 these atoms have left their sites in the clean stack, by up to 3.0 Å: in charge +4, +3, +2, +1 and 0, Si293 and Ga120. The energies and levels of such a charge include that rearrangement.", "With the passivant: In charge +4 the atoms ended in different forms in HSE06 and r²SCAN, so part of their difference is one of structure.", "With the passivant: In charge +4 it lies 2.6 Å into the GaN from interface 1, the Ga face, (0001), of GaN under Si₃N₄.", "With the passivant: In charge +3 it lies 2.6 Å into the GaN from interface 1, the Ga face, (0001), of GaN under Si₃N₄.", "With the passivant: In charge +2 it lies 2.6 Å into the GaN from interface 1, the Ga face, (0001), of GaN under Si₃N₄.", "With the passivant: In charge +1 it lies 2.7 Å into the GaN from interface 1, the Ga face, (0001), of GaN under Si₃N₄.", "With the passivant: In charge 0 it lies 2.7 Å into the GaN from interface 1, the Ga face, (0001), of GaN under Si₃N₄."], "conventions": "Edges, levels and orbitals count from each functional's own valence edge of GaN, where that layer comes nearest to the bare defect, though a lone interstitial inside that layer counts from the edge at its own place. A built-in field makes that edge vary with depth, which moves any energy that changes the charge. A binding energy is what it takes to remove the passivant, and a reaction energy is negative where passivation gives energy off. An energy at an edge or at mid-gap has the Fermi level there in GaN, and each defect in its lowest held charge. Atoms keep their numbers in the clean stack, added ones follow those, and z runs across the layers. Each near atom is at its periodic image nearest the defect, so a bond may cross the cell's edge. An IAO charge is an atom's charge in our DFT code's intrinsic atomic orbitals.", "band_edges_eV": {"HSE06": {"GaN": {"valence": 0.0, "conduction": 3.21}, "amorphous Si₃N₄": {"valence": 0.55, "conduction": 5.0}}, "HISS": {"GaN": {"valence": 0.0, "conduction": 4.06}, "amorphous Si₃N₄": {"valence": 0.45, "conduction": 5.73}}, "TASK": {"GaN": {"valence": 0.0, "conduction": 3.11}, "amorphous Si₃N₄": {"valence": 0.64, "conduction": 5.15}}, "r²SCAN": {"GaN": {"valence": 0.0, "conduction": 2.36}, "amorphous Si₃N₄": {"valence": 0.61, "conduction": 4.16}}, "G₀W₀ from HSE06, in the bulk crystal, on HSE06's scale, with no like correction to the defect's levels": {"known_error": "G₀W₀'s edges aren't shown to be better than the hybrids'. It has no vertex terms or vibrations, its gap of Si is 1.41 eV, or 26% over the 1.12 measured at room temperature, and a start from r²SCAN made seven crystals' gaps 6 to 15% narrower.", "GaN": {"valence": -0.8, "conduction": 3.11}}}, "binding_energy_eV": {"against a free H atom": {"with both in charge +3": {"HSE06": 1.59, "HISS": 1.68, "r²SCAN": 1.66}, "with both in charge +2": {"HSE06": 2.24, "HISS": 2.44, "r²SCAN": 2.22}, "with both in charge +1": {"HSE06": 2.42, "HISS": 2.66, "r²SCAN": 2.48}, "with both in charge 0": {"HSE06": 2.42, "HISS": 2.2, "r²SCAN": 2.31}, "at the valence edge": {"HSE06": 2.89, "HISS": 3.44, "r²SCAN": 2.22}, "at mid-gap": {"HSE06": 1.75, "HISS": 1.91, "r²SCAN": 1.92}, "at the conduction edge": {"HSE06": 1.11, "HISS": 0.4, "r²SCAN": 1.37}}, "against interstitial H, as found at one place 4.9 Å into the GaN": {"at the valence edge, where HSE06 gives that the charge +1": {"HSE06": -0.83, "r²SCAN": -0.92}, "at mid-gap, where HSE06 gives that the charge +1": {"HSE06": -0.36, "r²SCAN": -0.04}, "at the conduction edge, where HSE06 gives that the charge +1": {"HSE06": 0.61, "r²SCAN": 0.6}}}, "reaction_energy_at_mid-gap_eV": {"exchanging atoms with H₂ molecules": {"HSE06": 0.52, "HISS": 0.35, "r²SCAN": 0.42}}, "effect on the gap of GaN": {"bare, it has a deep level in the gap; with the passivant, it has a deep level in the gap": ["HSE06", "HISS", "TASK", "r²SCAN"]}, "lowest_held_charges_as_the_Fermi_level_rises_through_that_gap": {"bare": {"HSE06": ["+3", "+2", "−1"], "HISS": ["+3", "−1"], "TASK": ["+3", "−1"], "r²SCAN": ["+3", "+2", "−1"]}, "passivated": {"HSE06": ["+4", "+3", "+2", "+1", "0"], "HISS": ["+4", "+3", "+2", "+1", "0"], "TASK": ["+4", "+3", "+2", "+1", "0"], "r²SCAN": ["+4", "+3", "+2", "+1", "0"]}}, "charge_transition_levels_eV": {"bare": {"+3/+2": {"HSE06": 2.1, "HISS": 2.55, "TASK": 1.77, "r²SCAN": 1.49}, "+2/+1, which are never the lowest together in HSE06": {"HSE06": 2.4, "HISS": 2.92, "TASK": 2.03, "r²SCAN": 1.85}, "+2/−1": {"HSE06": 2.24, "HISS": 2.54, "TASK": 1.73, "r²SCAN": 1.67}, "+1/0, which are never the lowest together in HSE06": {"HSE06": 2.42, "HISS": 2.44, "TASK": 1.67, "r²SCAN": 1.71}, "0/−1, which are never the lowest together in HSE06": {"HSE06": 1.9, "HISS": 2.26, "TASK": 1.49, "r²SCAN": 1.43}}, "passivated": {"+4/+3": {"HSE06": 1.3, "HISS": 1.76, "TASK": 0.84, "r²SCAN": 0.55}, "+3/+2": {"HSE06": 1.45, "HISS": 1.79, "TASK": 1.06, "r²SCAN": 0.93}, "+2/+1": {"HSE06": 2.22, "HISS": 2.7, "TASK": 1.81, "r²SCAN": 1.6}, "+1/0": {"HSE06": 2.42, "HISS": 2.9, "TASK": 2.0, "r²SCAN": 1.88}}}, "agreement_of_the_functionals": {"spread_of_the_binding_energy_at_mid-gap": "0.17 eV, or 10% of HSE06's binding energy", "all_give_the_reaction_with_the_elements_one_sign": true}, "bare_at_mid-gap_in_HSE06": [{"charge": "+3", "net_spin_moment_mu_B": 0, "atoms": [{"atom": "Si293", "bonds_angstrom": {"N135": 1.726, "N97": 1.74, "N105": 1.748}, "bond_angles_degrees": [110.7, 112.5, 114.6], "iao_charge": 1.24}, {"atom": "N97", "bonds_angstrom": {"Si293": 1.74, "Ga111": 2.013, "Ga82": 2.025, "Ga106": 2.03}, "bond_angles_degrees": [106.0, 106.7, 107.3, 109.7, 112.9, 113.7], "iao_charge": -0.89, "iao_charge_in_the_clean_stack": -0.85}, {"atom": "Ga120", "bonds_angstrom": {"N133": 1.906, "N123": 1.906, "N135": 1.947, "N253": 2.02}, "bond_angles_degrees": [106.7, 107.2, 109.6, 109.6, 110.9, 112.9], "iao_charge": 0.85, "iao_charge_in_the_clean_stack": 0.85}, {"atom": "N105", "bonds_angstrom": {"Si293": 1.748, "Ga119": 2.012, "Ga90": 2.024, "Ga114": 2.029}, "bond_angles_degrees": [104.0, 105.9, 106.4, 110.3, 113.4, 115.9], "iao_charge": -0.89, "iao_charge_in_the_clean_stack": -0.85}, {"atom": "N123", "bonds_angstrom": {"Ga120": 1.906, "Ga108": 1.916, "Ga148": 1.93, "Ga141": 1.961}, "bond_angles_degrees": [107.1, 107.8, 108.5, 109.5, 110.7, 113.1], "iao_charge": -0.86, "iao_charge_in_the_clean_stack": -0.87}, {"atom": "Ga149", "bonds_angstrom": {"N253": 1.976, "N242": 2.007, "Ga150": 2.549, "Ga142": 2.805}, "bond_angles_degrees": [74.3, 100.6, 102.8, 121.4, 123.2, 123.9], "iao_charge": 0.51, "iao_charge_in_the_clean_stack": 0.84}, {"atom": "N133", "bonds_angstrom": {"Ga120": 1.906, "Ga118": 1.906, "Ga146": 1.958, "Ga147": 1.96}, "bond_angles_degrees": [106.1, 109.0, 109.8, 110.2, 110.3, 111.3], "iao_charge": -0.86, "iao_charge_in_the_clean_stack": -0.88}, {"atom": "N135", "bonds_angstrom": {"Si293": 1.726, "Ga120": 1.947, "Ga142": 2.061, "Ga150": 2.187}, "bond_angles_degrees": [99.4, 103.0, 108.1, 114.2, 114.8, 115.6], "iao_charge": -0.91, "iao_charge_in_the_clean_stack": -0.83}], "new_bonds_angstrom": {"N97–Si293": 1.74, "N105–Si293": 1.75, "Ga120–N123": 1.91, "Ga120–N133": 1.91, "Ga120–N253": 2.02, "N135–Si293": 1.73, "Ga142–Ga149": 2.81, "Ga149–Ga150": 2.55, "Ga149–N242": 2.01}, "broken_bonds_angstrom": {"N97–Ga120": 4.32, "N105–Ga120": 4.27, "N123–Ga149": 4.37, "N133–Ga149": 4.33, "N135–Ga149": 2.96}, "largest_move_of_a_host_atom_angstrom": {"within 5 Å": 2.97, "beyond": 0.39}, "localised_orbitals": [{"eV": 2.48, "spin": "both", "filling": 0.0, "share_on_the_near_atoms": 0.62, "largest_shares": {"Si293": 0.2, "Ga142": 0.07, "Ga118": 0.07, "Ga108": 0.06}}], "included_correction_for_periodic_images_eV": 1.09}], "passivated_in_HSE06": [{"charge": "+4", "net_spin_moment_mu_B": 0, "atoms": [{"atom": "Si293", "bonds_angstrom": {"N105": 1.751, "N97": 1.762, "N135": 1.768}, "bond_angles_degrees": [104.1, 104.3, 114.3], "iao_charge": 1.14}, {"atom": "H294", "bonds_angstrom": {"N135": 1.015}, "iao_charge": 0.28}, {"atom": "N97", "bonds_angstrom": {"Si293": 1.762, "Ga111": 2.002, "Ga106": 2.017, "Ga82": 2.041}, "bond_angles_degrees": [102.6, 105.6, 107.3, 107.5, 116.4, 116.9], "iao_charge": -0.89, "iao_charge_in_the_clean_stack": -0.85}, {"atom": "Ga120", "bonds_angstrom": {"N133": 1.898, "N123": 1.908, "N135": 1.968, "N253": 1.988}, "bond_angles_degrees": [102.2, 104.5, 109.1, 112.5, 113.9, 114.3], "iao_charge": 0.87, "iao_charge_in_the_clean_stack": 0.85}, {"atom": "N105", "bonds_angstrom": {"Si293": 1.751, "Ga119": 2.004, "Ga90": 2.005, "Ga114": 2.025}, "bond_angles_degrees": [105.5, 105.9, 107.0, 107.8, 114.1, 116.0], "iao_charge": -0.89, "iao_charge_in_the_clean_stack": -0.85}, {"atom": "N123", "bonds_angstrom": {"Ga108": 1.901, "Ga120": 1.908, "Ga148": 1.945, "Ga141": 1.97}, "bond_angles_degrees": [105.7, 107.3, 107.7, 111.6, 111.7, 112.5], "iao_charge": -0.85, "iao_charge_in_the_clean_stack": -0.87}, {"atom": "Ga149", "bonds_angstrom": {"N242": 1.971, "N155": 2.061, "N253": 2.199, "Ga150": 2.459}, "bond_angles_degrees": [83.1, 85.8, 99.2, 109.7, 131.7, 149.1], "iao_charge": 0.55, "iao_charge_in_the_clean_stack": 0.84}, {"atom": "N133", "bonds_angstrom": {"Ga118": 1.894, "Ga120": 1.898, "Ga147": 1.955, "Ga146": 1.956}, "bond_angles_degrees": [106.7, 108.1, 108.4, 109.5, 109.6, 114.2], "iao_charge": -0.86, "iao_charge_in_the_clean_stack": -0.88}], "new_bonds_angstrom": {"N97–Si293": 1.76, "N105–Si293": 1.75, "Ga120–N123": 1.91, "Ga120–N133": 1.9, "Ga120–N253": 1.99, "N135–Si293": 1.77, "N135–H294": 1.02, "Ga149–Ga150": 2.46, "Ga149–N155": 2.06, "Ga149–N242": 1.97}, "broken_bonds_angstrom": {"N97–Ga120": 4.36, "N105–Ga120": 4.41, "N123–Ga149": 4.79, "N133–Ga149": 4.38, "N135–Ga142": 3.11, "N135–Ga149": 3.35, "Ga150–N155": 3.09}, "largest_move_of_a_host_atom_angstrom": {"within 5 Å": 3.12, "beyond": 1.15}, "included_correction_for_periodic_images_eV": 1.88}, {"charge": "+3", "net_spin_moment_mu_B": 1, "atoms": [{"atom": "Si293", "bonds_angstrom": {"N135": 1.741, "N105": 1.749, "N97": 1.763}, "bond_angles_degrees": [104.3, 107.5, 114.5], "iao_charge": 1.17}, {"atom": "H294", "bonds_angstrom": {"N135": 1.015}, "iao_charge": 0.28}, {"atom": "N97", "bonds_angstrom": {"Si293": 1.763, "Ga111": 2.011, "Ga106": 2.03, "Ga82": 2.034}, "bond_angles_degrees": [101.5, 106.6, 107.7, 107.9, 115.9, 116.8], "iao_charge": -0.89, "iao_charge_in_the_clean_stack": -0.85}, {"atom": "Ga120", "bonds_angstrom": {"N133": 1.898, "N123": 1.902, "N135": 1.943, "N253": 2.01}, "bond_angles_degrees": [100.5, 108.2, 109.0, 109.2, 114.2, 115.9], "iao_charge": 0.86, "iao_charge_in_the_clean_stack": 0.85}, {"atom": "N105", "bonds_angstrom": {"Si293": 1.749, "Ga90": 1.987, "Ga119": 2.005, "Ga114": 2.017}, "bond_angles_degrees": [104.6, 107.8, 108.1, 109.2, 113.0, 114.0], "iao_charge": -0.89, "iao_charge_in_the_clean_stack": -0.85}, {"atom": "N123", "bonds_angstrom": {"Ga108": 1.895, "Ga120": 1.902, "Ga148": 1.944, "Ga141": 1.979}, "bond_angles_degrees": [105.8, 107.9, 108.2, 110.7, 111.8, 112.1], "iao_charge": -0.86, "iao_charge_in_the_clean_stack": -0.87}, {"atom": "Ga149", "bonds_angstrom": {"N253": 1.99, "N242": 2.089, "Ga150": 2.51, "Ga142": 2.573}, "bond_angles_degrees": [93.2, 105.7, 107.0, 108.8, 113.5, 125.9], "iao_charge": 0.37, "iao_charge_in_the_clean_stack": 0.84}, {"atom": "N133", "bonds_angstrom": {"Ga118": 1.893, "Ga120": 1.898, "Ga146": 1.951, "Ga147": 1.961}, "bond_angles_degrees": [106.9, 108.1, 108.6, 110.2, 110.6, 112.2], "iao_charge": -0.86, "iao_charge_in_the_clean_stack": -0.88}], "new_bonds_angstrom": {"N97–Si293": 1.76, "N105–Si293": 1.75, "Ga120–N123": 1.9, "Ga120–N133": 1.9, "Ga120–N253": 2.01, "N135–Si293": 1.74, "N135–H294": 1.01, "Ga142–Ga149": 2.57, "Ga149–Ga150": 2.51, "Ga149–N242": 2.09}, "broken_bonds_angstrom": {"N97–Ga120": 4.3, "N105–Ga120": 4.4, "N123–Ga149": 4.27, "N133–Ga149": 4.28, "N135–Ga142": 3.05, "N135–Ga149": 3.01}, "largest_move_of_a_host_atom_angstrom": {"within 5 Å": 3.0, "beyond": 0.22}, "hirshfeld_spins": {"Ga149": 0.21, "Ga142": 0.17, "Ga150": 0.16, "N240": 0.09}, "hyperfine_couplings_MHz": [{"atom": "Ga150", "isotope": "Ga-69", "isotropic": 1177.6, "principal_values": [1132.8, 1135.5, 1264.6]}, {"atom": "Ga142", "isotope": "Ga-69", "isotropic": 900.0, "principal_values": [846.3, 848.2, 1005.4]}, {"atom": "Ga149", "isotope": "Ga-69", "isotropic": -321.1, "principal_values": [-416.6, -401.0, -145.7]}, {"atom": "N155", "isotope": "N-14", "isotropic": 35.2, "principal_values": [31.8, 32.0, 41.6]}], "localised_orbitals": [{"eV": 0.62, "spin": "up", "filling": 1.0, "share_on_the_near_atoms": 0.63, "largest_shares": {"Ga149": 0.19, "Ga150": 0.14, "Ga142": 0.14, "N240": 0.09}}, {"eV": 1.94, "spin": "down", "filling": 0.0, "share_on_the_near_atoms": 0.65, "largest_shares": {"Ga149": 0.19, "Ga150": 0.15, "Ga142": 0.15, "N240": 0.08}}], "included_correction_for_periodic_images_eV": 1.09}, {"charge": "+2", "net_spin_moment_mu_B": 0, "atoms": [{"atom": "Si293", "bonds_angstrom": {"N135": 1.693, "N105": 1.756, "N97": 1.764}, "bond_angles_degrees": [106.8, 108.4, 114.4], "iao_charge": 1.2}, {"atom": "H294", "bonds_angstrom": {"N135": 1.016}, "iao_charge": 0.28}, {"atom": "N97", "bonds_angstrom": {"Si293": 1.764, "Ga82": 2.009, "Ga111": 2.015, "Ga106": 2.032}, "bond_angles_degrees": [101.0, 106.6, 109.1, 109.3, 115.2, 115.4], "iao_charge": -0.89, "iao_charge_in_the_clean_stack": -0.85}, {"atom": "Ga120", "bonds_angstrom": {"N135": 1.9, "N133": 1.904, "N123": 1.908, "N253": 2.009}, "bond_angles_degrees": [100.5, 107.3, 107.4, 108.3, 116.7, 117.0], "iao_charge": 0.87, "iao_charge_in_the_clean_stack": 0.85}, {"atom": "N105", "bonds_angstrom": {"Si293": 1.756, "Ga90": 1.976, "Ga119": 2.009, "Ga114": 2.017}, "bond_angles_degrees": [103.2, 107.9, 108.8, 109.7, 113.3, 113.7], "iao_charge": -0.89, "iao_charge_in_the_clean_stack": -0.85}, {"atom": "N123", "bonds_angstrom": {"Ga108": 1.887, "Ga120": 1.908, "Ga148": 1.933, "Ga141": 1.981}, "bond_angles_degrees": [106.6, 108.1, 109.4, 109.6, 111.1, 111.9], "iao_charge": -0.86, "iao_charge_in_the_clean_stack": -0.87}, {"atom": "Ga149", "bonds_angstrom": {"N253": 1.993, "N242": 2.234, "Ga150": 2.383, "Ga142": 2.421}, "bond_angles_degrees": [103.1, 104.8, 108.4, 110.4, 110.5, 119.2], "iao_charge": 0.2, "iao_charge_in_the_clean_stack": 0.84}, {"atom": "N133", "bonds_angstrom": {"Ga118": 1.887, "Ga120": 1.904, "Ga146": 1.945, "Ga147": 1.965}, "bond_angles_degrees": [107.2, 108.0, 108.4, 110.7, 110.7, 111.7], "iao_charge": -0.86, "iao_charge_in_the_clean_stack": -0.88}], "new_bonds_angstrom": {"N97–Si293": 1.76, "N105–Si293": 1.76, "Ga120–N123": 1.91, "Ga120–N133": 1.9, "Ga120–N253": 2.01, "N135–Si293": 1.69, "N135–H294": 1.02, "Ga142–Ga149": 2.42, "Ga149–Ga150": 2.38, "Ga149–N242": 2.23}, "broken_bonds_angstrom": {"N97–Ga120": 4.33, "N105–Ga120": 4.4, "N123–Ga149": 4.18, "N133–Ga149": 4.18, "N135–Ga142": 3.05, "N135–Ga149": 2.93, "N135–Ga150": 2.53}, "largest_move_of_a_host_atom_angstrom": {"within 5 Å": 3.0, "beyond": 0.26}, "localised_orbitals": [{"eV": 1.08, "spin": "both", "filling": 1.0, "share_on_the_near_atoms": 0.64, "largest_shares": {"Ga149": 0.2, "Ga150": 0.14, "Ga142": 0.14, "N240": 0.09}}], "included_correction_for_periodic_images_eV": 0.47, "near_atoms_angstrom": {"Si293": [-0.38, -0.03, -0.85], "N135": [-0.5, -0.28, 0.82], "H294": [0.31, 0.18, 1.21], "N97": [1.28, 0.44, -1.22], "N105": [-1.59, 1.17, -1.28], "Ga120": [-0.78, -1.89, 1.79], "Ga111": [2.71, -0.77, -0.48], "Ga106": [1.86, 2.23, -0.45], "Ga150": [-1.83, 1.32, 2.27], "Ga142": [1.82, 0.5, 2.63], "N126": [2.8, -0.79, 1.47], "Ga114": [-1.21, 3.0, -0.53], "N121": [1.91, 2.21, 1.51], "Ga108": [0.71, -3.21, -0.59], "N123": [0.61, -3.1, 1.29], "Ga119": [-3.42, 0.75, -0.55], "Ga82": [1.43, 0.51, -3.22], "Ga118": [-2.69, -2.36, -0.66], "N133": [-2.54, -2.34, 1.23], "Ga89": [-0.77, -1.76, -3.13], "Ga149": [-0.32, 0.18, 3.71], "N75": [-0.34, -0.01, -3.84], "Ga90": [-1.67, 1.28, -3.25], "Ga141": [2.34, -2.56, 2.1], "N253": [-0.78, -1.76, 3.79], "Ga147": [-3.85, -1.05, 1.94], "Ga148": [0.13, -4.86, 1.92], "Ga146": [-2.99, -4.08, 1.97], "N242": [-0.02, 0.92, 5.8]}}, {"charge": "+1", "net_spin_moment_mu_B": 1, "atoms": [{"atom": "Si293", "bonds_angstrom": {"N135": 1.719, "N105": 1.769, "N97": 1.781, "Ga89": 2.716}, "bond_angles_degrees": [100.4, 100.5, 104.9, 105.7, 115.1, 130.8], "iao_charge": 1.13}, {"atom": "H294", "bonds_angstrom": {"N135": 1.015}, "iao_charge": 0.28}, {"atom": "N97", "bonds_angstrom": {"Si293": 1.781, "Ga106": 1.996, "Ga82": 2.004, "Ga111": 2.014}, "bond_angles_degrees": [102.8, 102.9, 109.4, 110.5, 114.6, 116.7], "iao_charge": -0.89, "iao_charge_in_the_clean_stack": -0.85}, {"atom": "Ga120", "bonds_angstrom": {"N133": 1.898, "N123": 1.903, "N135": 1.915, "N253": 2.037}, "bond_angles_degrees": [101.3, 106.2, 106.6, 107.1, 118.0, 118.3], "iao_charge": 0.85, "iao_charge_in_the_clean_stack": 0.85}, {"atom": "N105", "bonds_angstrom": {"Si293": 1.769, "Ga90": 1.971, "Ga114": 1.983, "Ga119": 2.005}, "bond_angles_degrees": [104.3, 105.2, 109.9, 110.0, 112.3, 115.2], "iao_charge": -0.89, "iao_charge_in_the_clean_stack": -0.85}, {"atom": "N123", "bonds_angstrom": {"Ga120": 1.903, "Ga148": 1.914, "Ga108": 1.928, "Ga141": 1.955}, "bond_angles_degrees": [102.2, 106.6, 108.6, 110.5, 112.0, 116.5], "iao_charge": -0.86, "iao_charge_in_the_clean_stack": -0.87}, {"atom": "Ga149", "bonds_angstrom": {"N253": 1.981, "N242": 2.285, "Ga150": 2.376, "Ga142": 2.412}, "bond_angles_degrees": [102.7, 104.3, 107.3, 111.1, 111.7, 119.5], "iao_charge": 0.19, "iao_charge_in_the_clean_stack": 0.84}, {"atom": "N133", "bonds_angstrom": {"Ga120": 1.898, "Ga118": 1.915, "Ga146": 1.927, "Ga147": 1.94}, "bond_angles_degrees": [104.9, 108.5, 108.8, 110.3, 111.6, 112.6], "iao_charge": -0.86, "iao_charge_in_the_clean_stack": -0.88}], "new_bonds_angstrom": {"Ga89–Si293": 2.72, "N97–Si293": 1.78, "N105–Si293": 1.77, "Ga120–N123": 1.9, "Ga120–N133": 1.9, "Ga120–N253": 2.04, "N135–Si293": 1.72, "N135–H294": 1.02, "Ga142–Ga149": 2.41, "Ga149–Ga150": 2.38, "Ga149–N242": 2.28}, "broken_bonds_angstrom": {"N97–Ga120": 4.36, "N105–Ga120": 4.43, "N123–Ga149": 4.14, "N133–Ga149": 4.14, "N135–Ga142": 3.08, "N135–Ga149": 2.96, "N135–Ga150": 2.54}, "largest_move_of_a_host_atom_angstrom": {"within 5 Å": 3.0, "beyond": 0.25}, "hirshfeld_spins": {"Si293": 0.18, "Ga108": 0.17, "Ga118": 0.14, "Ga89": 0.07}, "hyperfine_couplings_MHz": [{"atom": "Ga108", "isotope": "Ga-69", "isotropic": 742.0, "principal_values": [697.9, 701.2, 826.8]}, {"atom": "Ga118", "isotope": "Ga-69", "isotropic": 568.1, "principal_values": [531.3, 534.3, 638.9]}, {"atom": "Si293", "isotope": "Si-29", "isotropic": -377.4, "principal_values": [-425.3, -353.8, -353.1]}, {"atom": "Ga89", "isotope": "Ga-69", "isotropic": 9.9, "principal_values": [-4.4, 1.2, 32.9]}], "localised_orbitals": [{"eV": 1.3, "spin": "up", "filling": 1.0, "share_on_the_near_atoms": 0.64, "largest_shares": {"Ga149": 0.21, "Ga150": 0.15, "Ga142": 0.14, "N240": 0.09}}, {"eV": 1.3, "spin": "down", "filling": 1.0, "share_on_the_near_atoms": 0.64, "largest_shares": {"Ga149": 0.21, "Ga150": 0.15, "Ga142": 0.14, "N240": 0.09}}, {"eV": 1.66, "spin": "up", "filling": 1.0, "share_on_the_near_atoms": 0.39, "largest_shares": {"Ga108": 0.16, "Si293": 0.16, "Ga118": 0.14, "Ga89": 0.07}}, {"eV": 3.01, "spin": "down", "filling": 0.0, "share_on_the_near_atoms": 0.39, "largest_shares": {"Si293": 0.15, "Ga108": 0.15, "Ga118": 0.14, "Ga89": 0.07}}], "included_correction_for_periodic_images_eV": 0.12}, {"charge": "0", "net_spin_moment_mu_B": 0, "atoms": [{"atom": "Si293", "bonds_angstrom": {"N135": 1.758, "N105": 1.782, "N97": 1.8, "Ga89": 2.557}, "bond_angles_degrees": [101.9, 102.7, 102.8, 103.4, 114.5, 132.0], "iao_charge": 1.06}, {"atom": "H294", "bonds_angstrom": {"N135": 1.016}, "iao_charge": 0.28}, {"atom": "N97", "bonds_angstrom": {"Si293": 1.8, "Ga106": 1.972, "Ga82": 2.005, "Ga111": 2.013}, "bond_angles_degrees": [99.9, 103.9, 109.6, 111.0, 113.9, 118.5], "iao_charge": -0.89, "iao_charge_in_the_clean_stack": -0.85}, {"atom": "Ga120", "bonds_angstrom": {"N133": 1.893, "N123": 1.899, "N135": 1.942, "N253": 2.068}, "bond_angles_degrees": [102.1, 104.8, 105.0, 108.1, 118.0, 119.8], "iao_charge": 0.84, "iao_charge_in_the_clean_stack": 0.85}, {"atom": "N105", "bonds_angstrom": {"Si293": 1.782, "Ga114": 1.961, "Ga90": 1.968, "Ga119": 2.006}, "bond_angles_degrees": [101.8, 106.8, 109.9, 110.4, 111.0, 116.8], "iao_charge": -0.89, "iao_charge_in_the_clean_stack": -0.85}, {"atom": "N123", "bonds_angstrom": {"Ga120": 1.899, "Ga148": 1.903, "Ga141": 1.932, "Ga108": 1.967}, "bond_angles_degrees": [96.2, 105.1, 109.0, 111.4, 113.1, 120.6], "iao_charge": -0.87, "iao_charge_in_the_clean_stack": -0.87}, {"atom": "Ga149", "bonds_angstrom": {"N253": 1.973, "N242": 2.323, "Ga150": 2.372, "Ga142": 2.41}, "bond_angles_degrees": [100.6, 103.8, 106.4, 111.0, 112.1, 122.5], "iao_charge": 0.19, "iao_charge_in_the_clean_stack": 0.84}, {"atom": "N133", "bonds_angstrom": {"Ga120": 1.893, "Ga146": 1.91, "Ga147": 1.915, "Ga118": 1.947}, "bond_angles_degrees": [98.2, 109.0, 109.8, 110.0, 112.5, 116.7], "iao_charge": -0.87, "iao_charge_in_the_clean_stack": -0.88}], "new_bonds_angstrom": {"Ga89–Si293": 2.56, "N97–Si293": 1.8, "N105–Si293": 1.78, "Ga108–Ga118": 2.76, "Ga120–N123": 1.9, "Ga120–N133": 1.89, "Ga120–N253": 2.07, "N135–Si293": 1.76, "N135–H294": 1.02, "Ga142–Ga149": 2.41, "Ga149–Ga150": 2.37, "Ga149–N242": 2.32}, "broken_bonds_angstrom": {"N97–Ga120": 4.38, "N105–Ga120": 4.46, "N123–Ga149": 4.11, "N133–Ga149": 4.11, "N135–Ga142": 3.1, "N135–Ga149": 2.98, "N135–Ga150": 2.4, "Ga150–N155": 2.56}, "largest_move_of_a_host_atom_angstrom": {"within 5 Å": 2.99, "beyond": 0.24}, "localised_orbitals": [{"eV": 1.62, "spin": "both", "filling": 1.0, "share_on_the_near_atoms": 0.64, "largest_shares": {"Ga149": 0.21, "Ga150": 0.15, "Ga142": 0.14, "N240": 0.09}}, {"eV": 1.92, "spin": "both", "filling": 1.0, "share_on_the_near_atoms": 0.52, "largest_shares": {"Ga108": 0.15, "Ga118": 0.15, "Si293": 0.14, "Ga89": 0.08}}], "included_correction_for_periodic_images_eV": -0.01}], "hydrogen's_vibrations_in_r²SCAN": {"charge": "+2", "stretches_with_only_that_bond's_atoms_moving_per_cm": [{"bond": "N135–H294", "length_angstrom": 1.02, "with_H": {"harmonic": 3351, "anharmonic_fundamental": 3157}, "with_D": {"harmonic": 2448, "anharmonic_fundamental": 2345}}], "harmonic_modes_of_its_H_with_all_other_atoms_held_per_cm": [512, 973, 3250], "their_zero_point_energy_eV": {"H": 0.294, "D": 0.208}}, "higher_forms_with_the_passivant": {"charge +4": {"r²SCAN": [{"eV_higher": 1.25, "net_spin_moment_mu_B": 0, "new_bonds_angstrom": {"N75–H294": 1.03, "N97–Si293": 1.73, "N105–Si293": 1.74, "Ga120–N123": 1.91, "Ga120–N133": 1.91, "Ga120–N253": 2.01, "N135–Si293": 1.69, "Ga142–Ga149": 2.8, "Ga149–Ga150": 2.51, "Ga149–N242": 1.99}, "broken_bonds_angstrom": {"N97–Ga120": 4.33, "N105–Ga120": 4.27, "N123–Ga149": 4.39, "N133–Ga149": 4.31, "N135–Ga149": 2.9}}, {"eV_higher": 2.62, "net_spin_moment_mu_B": 2, "new_bonds_angstrom": {"N37–Ga82": 2.31, "Ga89–Ga108": 2.42, "N96–Si293": 1.74, "N97–H294": 1.01, "N103–Si293": 1.75, "Ga108–Ga118": 2.47, "Ga108–Ga120": 2.38, "Ga108–Si293": 2.33, "N123–Si293": 1.74}, "broken_bonds_angstrom": {"Ga82–N97": 3.09, "N96–Ga108": 3.14, "N103–Ga108": 3.31, "Ga108–N123": 3.11}}, {"eV_higher": 2.76, "net_spin_moment_mu_B": 0, "new_bonds_angstrom": {"N37–Ga82": 2.31, "Ga89–Ga108": 2.57, "N96–Si293": 1.75, "N97–H294": 1.01, "N103–Si293": 1.74, "Ga108–Ga118": 2.48, "Ga108–Ga120": 2.34, "Ga108–Si293": 2.26, "N123–Si293": 1.77}, "broken_bonds_angstrom": {"Ga82–N97": 3.07, "N96–Ga108": 3.14, "N103–Ga108": 3.34, "Ga108–N123": 2.93}}]}, "charge +3": {"r²SCAN": [{"eV_higher": 0.72, "net_spin_moment_mu_B": 1, "new_bonds_angstrom": {"N75–H294": 1.01, "Ga89–Ga108": 2.64, "Ga89–Ga118": 2.66, "N97–Si293": 1.76, "N105–Si293": 1.76, "Ga120–N123": 1.91, "Ga120–N133": 1.91, "Ga120–N253": 2.03, "N135–Si293": 1.76, "Ga142–Ga149": 2.54, "Ga149–N240": 2.12, "Ga149–N242": 2.06}, "broken_bonds_angstrom": {"N75–Ga89": 2.84, "N97–Ga120": 4.34, "N105–Ga120": 4.37, "N123–Ga149": 4.22, "N133–Ga149": 4.52, "N135–Ga149": 3.11, "Ga142–N240": 2.79}}, {"eV_higher": 1.94, "net_spin_moment_mu_B": 1, "new_bonds_angstrom": {"N37–Ga82": 2.35, "Ga89–Ga108": 2.36, "N96–Si293": 1.76, "N97–H294": 1.01, "N103–Si293": 1.79, "Ga108–Ga118": 2.39, "Ga108–Ga120": 2.37, "Ga108–Si293": 2.22, "N123–Si293": 1.76}, "broken_bonds_angstrom": {"Ga82–N97": 3.07, "N96–Ga108": 3.15, "N103–Ga108": 3.23, "Ga108–N123": 3.12}}]}, "charge +2": {"r²SCAN": [{"eV_higher": 1.36, "net_spin_moment_mu_B": 0, "new_bonds_angstrom": {"Ga89–Ga108": 2.33, "N96–Si293": 1.77, "N97–H294": 1.01, "N103–Si293": 1.79, "Ga108–Ga118": 2.35, "Ga108–Ga120": 2.25, "Ga108–Si293": 2.2, "N123–Si293": 1.77}, "broken_bonds_angstrom": {"Ga82–N97": 3.03, "N96–Ga108": 3.16, "N103–Ga108": 3.29, "Ga108–N123": 3.07}}, {"eV_higher": 1.58, "net_spin_moment_mu_B": 2, "new_bonds_angstrom": {"Ga89–Ga108": 2.33, "N96–Si293": 1.78, "N97–H294": 1.01, "N103–Si293": 1.77, "Ga108–Ga118": 2.32, "Ga108–Ga120": 2.27, "Ga108–Si293": 2.21, "N123–Si293": 1.78}, "broken_bonds_angstrom": {"Ga82–N97": 3.03, "N96–Ga108": 3.15, "N103–Ga108": 3.3, "Ga108–N123": 3.07}}, {"eV_higher": 2.56, "net_spin_moment_mu_B": 2, "new_bonds_angstrom": {"Ga89–Si293": 2.29, "N97–H294": 1.01, "Ga108–Si293": 2.33, "Ga118–Si293": 2.33, "Ga120–Si293": 2.25}, "broken_bonds_angstrom": {"Ga82–N97": 3.05}}, {"eV_higher": 2.84, "net_spin_moment_mu_B": 0, "new_bonds_angstrom": {"Ga89–Si293": 2.34, "N97–H294": 1.01, "Ga108–Si293": 2.29, "Ga118–Si293": 2.28, "Ga120–Si293": 2.26}, "broken_bonds_angstrom": {"Ga82–N97": 3.02}}, {"eV_higher": 2.89, "net_spin_moment_mu_B": 0, "new_bonds_angstrom": {"Ga89–Si293": 2.38, "N97–H294": 1.03, "Ga108–Si293": 2.29, "Ga118–Si293": 2.28, "Ga120–Si293": 2.25, "Ga120–H294": 1.94}, "broken_bonds_angstrom": {"N97–Ga120": 2.74}}, {"eV_higher": 2.95, "net_spin_moment_mu_B": 0, "new_bonds_angstrom": {"Ga108–H294": 1.85, "Ga118–Si293": 2.3, "Ga120–Si293": 2.25, "Si293–H294": 1.49}}, {"eV_higher": 3.04, "net_spin_moment_mu_B": 0, "new_bonds_angstrom": {"Ga89–Si293": 2.31, "Ga118–Si293": 2.29, "Ga120–H294": 1.9, "Si293–H294": 1.49}}, {"eV_higher": 3.18, "net_spin_moment_mu_B": 0, "new_bonds_angstrom": {"N75–H294": 1.03, "Ga89–Si293": 2.23, "Ga89–H294": 1.85, "Ga108–Si293": 2.34, "Ga118–Si293": 2.32, "Ga120–Si293": 2.25}, "broken_bonds_angstrom": {"N75–Ga89": 2.66}}, {"eV_higher": 3.3, "net_spin_moment_mu_B": 0, "new_bonds_angstrom": {"Ga89–Si293": 2.35, "N96–H294": 1.04, "Ga108–Si293": 2.26, "Ga108–H294": 1.86, "Ga118–Si293": 2.31, "Ga120–Si293": 2.25}}]}, "charge +1": {"r²SCAN": [{"eV_higher": 0.88, "net_spin_moment_mu_B": 1, "new_bonds_angstrom": {"Ga89–Ga108": 2.24, "N96–Si293": 1.79, "N97–H294": 1.01, "N103–Si293": 1.8, "Ga108–Ga118": 2.29, "Ga108–Ga120": 2.23, "Ga108–Si293": 2.18, "N123–Si293": 1.78}, "broken_bonds_angstrom": {"Ga82–N97": 3.01, "N96–Ga108": 3.14, "N103–Ga108": 3.28, "Ga108–N123": 3.13}}, {"eV_higher": 1.33, "net_spin_moment_mu_B": 1, "new_bonds_angstrom": {"Ga89–H294": 1.83, "Ga108–Si293": 2.33, "Ga118–Si293": 2.28, "Ga120–Si293": 2.25, "Si293–H294": 1.49}}, {"eV_higher": 1.36, "net_spin_moment_mu_B": 1, "new_bonds_angstrom": {"Ga89–H294": 1.82, "Ga108–Si293": 2.27, "Ga118–Si293": 2.33, "Ga120–Si293": 2.25, "Si293–H294": 1.49}}, {"eV_higher": 1.41, "net_spin_moment_mu_B": 1, "new_bonds_angstrom": {"Ga89–Si293": 2.28, "Ga118–Si293": 2.26, "Ga120–H294": 1.87, "Si293–H294": 1.49}}, {"eV_higher": 1.59, "net_spin_moment_mu_B": 1, "new_bonds_angstrom": {"N75–H294": 1.03, "Ga89–Si293": 2.22, "Ga89–H294": 1.85, "Ga108–Si293": 2.29, "Ga118–Si293": 2.29, "Ga120–Si293": 2.24}, "broken_bonds_angstrom": {"N75–Ga89": 2.69}}, {"eV_higher": 1.72, "net_spin_moment_mu_B": 1, "new_bonds_angstrom": {"Ga89–Si293": 2.27, "N96–H294": 1.03, "Ga108–Si293": 2.21, "Ga108–H294": 1.84, "Ga118–Si293": 2.32, "Ga120–Si293": 2.23}, "broken_bonds_angstrom": {"N96–Ga108": 2.58}}]}, "charge 0": {"HSE06": [{"eV_higher": 0.25, "net_spin_moment_mu_B": 0, "new_bonds_angstrom": {"Ga89–H294": 1.78, "Ga108–Si293": 2.21, "Ga118–Si293": 2.25, "Ga120–Si293": 2.24, "Si293–H294": 1.49}}], "r²SCAN": [{"eV_higher": 0.15, "net_spin_moment_mu_B": 0, "new_bonds_angstrom": {"Ga89–H294": 1.79, "Ga108–Si293": 2.21, "Ga118–Si293": 2.25, "Ga120–Si293": 2.24, "Si293–H294": 1.49}}, {"eV_higher": 0.21, "net_spin_moment_mu_B": 0, "new_bonds_angstrom": {"Ga89–H294": 1.78, "Ga108–Si293": 2.24, "Ga118–Si293": 2.21, "Ga120–Si293": 2.24, "Si293–H294": 1.48}}, {"eV_higher": 0.31, "net_spin_moment_mu_B": 0, "new_bonds_angstrom": {"Ga89–Si293": 2.22, "N97–H294": 1.03, "Ga108–Si293": 2.2, "Ga118–Si293": 2.24, "Ga120–Si293": 2.21, "Ga120–H294": 1.93}, "broken_bonds_angstrom": {"N97–Ga120": 2.74}}, {"eV_higher": 0.55, "net_spin_moment_mu_B": 0, "new_bonds_angstrom": {"N75–H294": 1.03, "Ga89–Si293": 2.19, "Ga89–H294": 1.86, "Ga108–Si293": 2.22, "Ga118–Si293": 2.22, "Ga120–Si293": 2.22}, "broken_bonds_angstrom": {"N75–Ga89": 2.71}}, {"eV_higher": 0.58, "net_spin_moment_mu_B": 0, "new_bonds_angstrom": {"Ga89–Si293": 2.21, "N96–H294": 1.03, "Ga108–Si293": 2.17, "Ga108–H294": 1.85, "Ga118–Si293": 2.24, "Ga120–Si293": 2.22}, "broken_bonds_angstrom": {"N96–Ga108": 2.67}}, {"eV_higher": 0.64, "net_spin_moment_mu_B": 0, "new_bonds_angstrom": {"Ga89–Si293": 2.21, "N105–H294": 1.03, "Ga108–Si293": 2.24, "Ga118–Si293": 2.2, "Ga120–Si293": 2.19}, "broken_bonds_angstrom": {"N105–Ga120": 2.58}}, {"eV_higher": 0.9, "net_spin_moment_mu_B": 0, "new_bonds_angstrom": {"Ga89–Ga108": 2.2, "N96–Si293": 1.81, "N97–H294": 1.01, "N103–Si293": 1.81, "Ga108–Ga118": 2.22, "Ga108–Ga120": 2.21, "Ga108–Si293": 2.16, "N123–Si293": 1.79}, "broken_bonds_angstrom": {"Ga82–N97": 2.95, "N96–Ga108": 3.16, "N103–Ga108": 3.29, "Ga108–N123": 3.16}}, {"eV_higher": 1.06, "net_spin_moment_mu_B": 0, "new_bonds_angstrom": {"Ga89–Si293": 2.23, "Ga108–Si293": 2.19, "Ga118–Si293": 2.19, "Ga120–Si293": 2.21, "N133–H294": 1.03, "Ga146–H294": 1.89, "Ga147–H294": 1.87}}]}}, "run_times": ["r²SCAN relaxation in our DFT code, 19 runs (292 to 293 atoms): 60 to 903 s each on 16 vCPUs (AMD EPYC, Intel Xeon).", "search of the defect's forms with the learned potential PET-MAD, 6 runs (292 to 293 atoms): 237 to 816 s each on 16 vCPUs (AMD EPYC, Intel Xeon).", "r²SCAN single point with a search for lower states in our DFT code, 4 runs (292 to 293 atoms): 124 to 408 s each on 16 vCPUs (AMD EPYC, Intel Xeon).", "r²SCAN rough single points on the proposed forms in our DFT code, 20 runs (292 to 293 atoms): 112 to 339 s each on 16 vCPUs (AMD EPYC, AMD EPYC 9755, AMD EPYC 9R45, Intel Xeon, Intel Xeon 6975P-C).", "r²SCAN relaxation in our DFT code, 133 runs (292 to 293 atoms): 11 to 49 s each on one H100.", "relaxations with a learned potential, and not DFT, 25 runs (292 to 293 atoms): 4 to 16 s each on one shared H100.", "r²SCAN single point with a search for lower states in our DFT code, 21 runs (292 to 293 atoms): 12 to 49 s each on one H100.", "HSE06 relaxation in our DFT code (292 atoms): 520 s on 16 vCPUs (AMD EPYC).", "HSE06 single point with a search for lower states in our DFT code (292 atoms): 599 s on 32 vCPUs (AMD EPYC).", "HSE06 relaxation in our DFT code, 16 runs (292 to 293 atoms): 17 to 37 s each on one H100.", "HSE06 single point with a search for lower states in our DFT code, 13 runs (292 to 293 atoms): 38 to 53 s each on one H100.", "HISS single point with a search for lower states in our DFT code, 10 runs (292 to 293 atoms): 53 to 85 s each on one H100.", "HISS single point with a search for lower states in our DFT code (292 atoms): 620 s on 32 vCPUs (AMD EPYC).", "TASK single point with a search for lower states in our DFT code, 10 runs (292 to 293 atoms): 13 to 30 s each on one H100.", "TASK single point with a search for lower states in our DFT code (292 atoms): 135 s on 16 vCPUs (AMD EPYC).", "r²SCAN displacements of hydrogen in our DFT code (293 atoms): 866 s on 16 vCPUs (AMD EPYC 9755)."]}